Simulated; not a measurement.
{"material": "amorphous Si₅₈H₄₂ at 1.881 g/cm³", "nominal_atomic_percent": {"H": 42.0, "Si": 58.0}, "how_its_cells_were_made": "Learned potentials (NEPs) cooled 6 melts of about 143 atoms (starting temperature 2000 to 2200 K) at 4.6 to 310 K/ps, at the stated density. Of several coolings of each, the amorphous one of lowest energy was annealed by the learned potential PET-MAD. The amorphous ones were 6 from NEP89. VASP, in r²SCAN+rVV10 without spin, then relaxed each glass's atoms at 0 K. Springs hindered gas molecules from forming while it was hot. The density is an input. So fast a quench leaves far more dangling bonds than a real film has, and the composition may really crystallise or unmix.", "cell": "Number 1 of 6. One cell's values scatter about the glass's.", "atoms_in_the_cell": {"H": 60, "Si": 83}, "structure": {"method": "A learned potential's quench, last relaxed in r²SCAN+rVV10 by our DFT code.", "cubic_cell_side_angstrom": 12.829, "positions_angstrom": {"H": [[2.57, 10.78, 4.84], [6.96, 9.09, 10.16], [11.66, 4.47, 6.09], [12.28, 6.44, 4.7], [9.03, 3.24, 0.53], [2.87, 1.01, 4.77], [12.61, 7.8, 2.43], [11.01, 7.09, 1.66], [11.88, 1.0, 4.73], [2.66, 10.68, 7.23], [2.38, 6.52, 5.4], [7.02, 10.42, 6.83], [7.79, 11.33, 2.31], [7.64, 10.07, 3.24], [2.18, 2.21, 8.91], [1.62, 12.74, 6.29], [3.49, 5.61, 8.39], [6.58, 11.41, 11.43], [5.33, 7.05, 8.05], [9.05, 10.37, 5.53], [11.64, 11.12, 4.27], [1.14, 0.13, 1.75], [1.06, 2.26, 5.19], [3.51, 7.91, 12.23], [4.29, 5.41, 5.46], [4.82, 2.31, 4.23], [12.79, 11.06, 1.62], [10.39, 0.84, 12.65], [3.38, 3.31, 8.77], [4.92, 10.12, 5.68], [8.3, 11.55, 8.81], [4.87, 9.69, 11.37], [12.66, 0.12, 11.7], [11.13, 12.48, 1.76], [5.64, 9.2, 0.48], [4.43, 8.76, 8.61], [7.58, 12.59, 5.18], [5.29, 12.67, 4.85], [5.73, 11.95, 2.67], [8.91, 9.3, 1.62], [12.07, 3.33, 4.06], [0.79, 9.7, 3.51], [6.11, 11.95, 7.88], [1.31, 12.08, 9.87], [3.4, 6.46, 0.73], [3.39, 0.1, 8.51], [8.14, 3.5, 5.83], [5.49, 7.22, 10.51], [9.84, 4.48, 4.08], [9.81, 0.23, 3.76], [10.41, 2.34, 2.74], [4.73, 11.38, 9.77], [3.63, 8.21, 6.45], [10.42, 8.35, 3.69], [0.91, 12.12, 3.77], [4.27, 1.9, 6.6], [3.98, 9.56, 2.48], [9.19, 12.34, 6.45], [0.89, 4.42, 7.25], [1.33, 5.02, 4.19]], "Si": [[0.8, 2.17, 9.42], [3.84, 8.02, 3.32], [0.63, 8.97, 6.02], [11.06, 3.34, 11.84], [9.96, 5.4, 12.07], [6.68, 0.49, 8.04], [5.74, 1.59, 9.84], [7.97, 12.48, 1.39], [0.73, 1.53, 2.08], [7.38, 8.87, 4.07], [12.79, 2.05, 4.2], [1.91, 5.4, 11.13], [9.77, 8.66, 11.6], [8.88, 0.67, 7.34], [4.09, 12.73, 9.81], [10.52, 0.63, 9.01], [0.43, 11.38, 8.9], [4.69, 3.63, 9.38], [0.06, 4.08, 10.47], [6.02, 7.37, 2.88], [7.92, 4.9, 8.84], [7.75, 5.19, 11.21], [6.5, 0.71, 4.76], [3.14, 10.84, 1.88], [6.14, 4.05, 7.56], [2.61, 2.93, 2.14], [12.19, 1.59, 7.74], [10.0, 4.0, 8.78], [3.68, 1.55, 3.65], [8.34, 8.69, 9.75], [1.61, 4.95, 2.73], [6.31, 7.88, 0.63], [4.15, 4.62, 11.55], [9.02, 5.54, 3.43], [6.72, 12.62, 12.3], [2.84, 0.02, 11.75], [2.55, 6.9, 1.87], [8.3, 7.06, 8.07], [6.26, 7.38, 6.94], [9.82, 6.24, 1.38], [2.27, 10.73, 12.54], [5.77, 1.97, 6.58], [1.68, 10.87, 3.64], [7.65, 3.44, 12.8], [6.69, 5.19, 3.5], [6.28, 3.47, 1.86], [0.63, 8.08, 1.24], [0.31, 6.42, 12.51], [2.36, 6.35, 9.02], [5.77, 5.44, 5.7], [12.25, 7.01, 6.08], [12.8, 2.72, 0.32], [11.63, 5.6, 9.27], [4.35, 3.07, 0.56], [7.54, 1.7, 11.28], [4.67, 0.76, 0.16], [10.93, 10.67, 12.05], [4.49, 12.66, 2.27], [3.1, 8.53, 9.22], [11.14, 11.36, 9.82], [1.69, 9.77, 7.93], [2.67, 7.98, 5.34], [0.27, 12.52, 6.87], [12.02, 10.83, 5.68], [0.85, 1.22, 11.55], [10.03, 9.96, 6.57], [9.69, 2.24, 10.36], [10.17, 12.43, 0.62], [12.6, 4.81, 1.3], [0.5, 5.79, 7.71], [9.32, 7.63, 4.41], [7.29, 1.51, 2.71], [3.5, 9.14, 11.41], [5.79, 6.37, 11.71], [0.13, 10.21, 0.41], [6.23, 9.49, 6.0], [8.62, 8.15, 0.72], [9.33, 10.48, 8.7], [11.35, 6.99, 11.11], [10.05, 7.62, 6.6], [11.01, 3.34, 6.8], [9.19, 2.44, 5.8], [9.42, 1.67, 3.62]]}}, "density": {"method": "It's an input.", "g_per_cm3": 1.88}, "pressure": {"method": "The static pressure at that density, in r²SCAN+rVV10 by our DFT code.", "known_error": "It was within 1.5 GPa of VASP's in 19 films. It depends on the quench, and isn't a prediction of a deposited film's stress.", "gpa": 3.3}, "thermal_conductivity": {"method": "Calculated by the harmonic theory of Allen and Feldman, in r²SCAN+rVV10 without spin, by our plane-wave PAW DFT code. That relaxed the cell's atoms again at its volume, to 0.003 eV/Å, and found its force constants by perturbation theory, at 500 eV and the k-point (¼, ¼, ¼). They were interpolated to 4×4×4 wavevectors. The long-ranged forces of the Born charges are left out in this cell, where the filled and empty levels at that k-point, which may be a defect's, lie within 0.5 eV, and the levels there are smeared by 0.05 eV. A mode's diffusivity sums its couplings to the others by the heat flux, and we gave that sum's delta function a Gaussian's standard deviation of 1.1 meV, which is four spacings of the lower half of the modes. The modes have Bose–Einstein statistics, and the structure is frozen at every temperature. Anharmonicity, the long free paths of sound waves, any electrons' heat and a film's interfaces are left out.", "known_error": "It failed its check, and can read far too low. For 17 films of silicon nitride, silicon and carbon at room temperature, it gave a median 0.7 of the measured value, and 0.4 to 1.0 for eight in ten. It told them apart no better than one constant does. Hydrogenated silicon came out at a third of the measured value, and a bulk diamond-like carbon at under a tenth. Three carbon films read 0.8 to 1.5 at room temperature, and 0.4 to 0.9 at 100 K.", "at_300_k_w_per_m_k": 0.451, "along_x_y_and_z_at_300_k_w_per_m_k": [0.455, 0.42, 0.478], "by_temperature_w_per_m_k": {"100 K": 0.278, "150 K": 0.349, "200 K": 0.397, "250 K": 0.429, "300 K": 0.451, "400 K": 0.478, "500 K": 0.493, "600 K": 0.502}}, "run_times": ["r²SCAN+rVV10 relaxation, perturbation theory and Allen–Feldman sums in our DFT code (143 atoms): 1,533 s on 16 vCPUs (AMD EPYC)."]}